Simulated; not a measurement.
{"formula": "Ba2IrO4", "space_group": "P2_1/c", "property": "band gap", "method": {"name": "HSE06, without phonons or spin–orbit coupling", "program": "dft", "known_error": "In our one test on a magnet of a 4d or 5d metal HSE06's gap was about 2 eV wider than the measured one, and in 44 magnetic insulators of 3d metals it missed by 0.7 eV on average."}, "notes": ["Whether the gap is direct is judged in the zone of the magnetic cell, which is twice as large as the crystal's primitive cell and folds its bands.", "Spin–orbit coupling, which is left out, may change this gap.", "The remaining notes are on the crystal's structure and ground state.", "The magnetic orders were compared without spin–orbit coupling, which is strong on Ir, and can change which is lowest.", "r²SCAN can choose the wrong magnetic order, or give one to a crystal that really has none."], "caution": "The crystal's structure or ground state is in some doubt; see the notes after the results.", "values": {"band_gap_eV": 2.31, "gap_type": "indirect, but nearly direct", "least_direct_gap_eV": 2.33, "band_gap_with_spin_orbit_eV": null}, "measured": ["Measured on Ba2IrO4 (I4/mmm): band gap 0.11 eV (film, 295 K, optical absorption edge)."], "structure": {"cell": {"a": 6.576, "b": 7.483, "c": 11.826, "beta": 118.47}, "sites": [["Ba", "4e", 0.0013, 0.0411, 0.2798], ["Ba", "4e", 0.3529, 0.6757, 0.5816], ["Ir", "4e", 0.3328, 0.1953, 0.5868], ["O", "4e", 0.0631, 0.2424, 0.0981], ["O", "4e", 0.2485, 0.1524, 0.938], ["O", "4e", 0.3493, 0.6931, 0.8716], ["O", "4e", 0.3775, 0.5026, 0.1951]], "relaxed_in": "r²SCAN", "starting_structure": "a guess, made by putting other elements into another crystal's structure, and relaxing or resizing it with learned potentials"}, "ground_state": {"method": "r²SCAN", "program": "dft", "energy_above_hull_meV_per_atom": 67, "band_gap_eV": 1.05, "band_gap_with_spin_orbit_eV": 0.94, "magnetic_order": "antiferromagnetic"}, "notes_on_the_results": {"notes": ["HSE06 with spin–orbit coupling isn't set up here for magnets. The change that the coupling makes in r²SCAN would leave a gap of 2.20 eV, but what it does to this partly filled shell there needn't hold in HSE06.", "The remaining notes are on the crystal's structure and ground state.", "Another structure of this formula, one built by analogy with a form of Sr₂IrO₄, in space group I4_1/acd, lies 55 meV per atom below the crystal.", "Another structure of this formula, one from the Materials Project in space group I4/mmm, lies 53 meV per atom below the crystal.", "The ground state's band edges weren't searched for again with spin–orbit coupling, so its gap with that may be too wide."]}, "run_times": {"this_property": ["HSE06 single point with band energies (56 atoms, 4 k-points, bands at 6 k-points, spin-polarised): 1.7 min on 32 vCPUs (AMD EPYC)."]}}